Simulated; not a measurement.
{"formula": "SnSe", "space_group": "Pnma", "property": "phonon-limited carrier mobility", "of": {"carriers": "electrons"}, "method": {"name": "Iterated Boltzmann equation with all phonons and electron–phonon matrix elements in PBEsol at the structure given, dipoles and quadrupoles included, on bands that our own script fitted to HSE06's, with spin–orbit coupling in the bands but not in the permittivities", "program": "ABINIT 10.8.3, and our DFT code for HSE06's bands", "known_error": "It leaves out defects, dopants and two-phonon scattering, and in our tests on ten mobilities it gave 0.7 to 3.2 times the measured value, and typically 1.7 times. None of those ten was across layers, where GaSe's electrons got 5 to 6.5 times their measured mobility."}, "notes": ["The conductivity mass is the harmonic mean over three axes.", "Values without an axis are means over directions.", "The acoustic phonons' share is that of the resistivity's mean over directions, on the coarser mesh of wavevectors."], "caution": "Some of these results are doubtful; see the notes after them.", "values": {"drift_mobility_300K_cm2_per_V_s": 360, "drift_mobility_by_axis_300K_cm2_per_V_s": {"a": 220, "b": 450, "c": 410}, "weighted_mobility_300K_cm2_per_V_s": 88, "diffusion_coefficient_300K_cm2_per_s": 9.3, "momentum_relaxation_time_300K_fs": 45, "acoustic_branches_share_of_resistance_to_nearest_5_percent": 5, "conductivity_mass_300K_in_electron_masses": 0.22, "conductivity_mass_by_axis_300K_in_electron_masses": {"a": 0.46, "b": 0.17, "c": 0.18}, "density_of_states_mass_of_all_valleys_300K_in_electron_masses": 0.39, "effective_density_of_states_300K_1e19_per_cm3": 0.61, "modelled_seebeck_coefficient_at_1e18_per_cm3_300K_microvolt_per_K": -340, "modelled_highest_power_factor_300K_microwatt_per_cm_K2": 13, "electronic_permittivity": 15.5, "static_permittivity": 31.3, "highest_phonon_energy_meV": 23}, "structure": {"cell": {"a": 11.528, "b": 4.121, "c": 4.576}, "sites": [["Sn", "4c", 0.1179, 0.25, 0.1161], ["Se", "4c", 0.3536, 0.25, 0.0145]], "relaxed_in": "r²SCAN+rVV10", "starting_structure": "a calculated one from the Materials Project"}, "ground_state": {"method": "r²SCAN+rVV10", "program": "our DFT code", "energy_above_hull_meV_per_atom": 0, "magnetic_order": "none"}, "notes_on_the_results": {"notes": ["The electrons lie in two valleys near k = (0, 0.32, 0) in the cell's reciprocal vectors. The band's next minimum is 0.22 eV further from the gap, in one valley at Γ. The valleys' places and number are PBEsol's.", "The permittivities are PBEsol's, with its gap widened by 0.50 eV, as much as HSE06 widens it between PBEsol's edges. 1/ε∞ − 1/ε₀, together with the polar phonons' energy, sets how strongly those of long wavelength scatter. At shorter wavelengths the scattering keeps more of PBEsol's own screening.", "The Seebeck coefficient and the power factor are from a model with these carriers alone, in which the conductivity is a power of the energy, fitted to the Boltzmann equation's solution. The power factor is the highest within the doping that the model covers, at about 10¹⁹ per cm³. The model leaves out scattering by dopants, screening by their carriers, and phonon drag. In our tests on 19 samples of seven crystals, within the doping that it covers, it gave 0.3 to 1.4 times the measured Seebeck coefficients, and typically 0.8 times. It gave 1.2 to 6 times four measured power factors.", "With PBEsol's own bands (conductivity mass 0.21 mₑ) and electronic permittivity (18.3), the mobility would be about 1.3 times as high. With a third as many wavevectors for the carriers, the mobility is 14% higher, so a finer mesh would probably lower it further. That is for the mean. The coarser mesh gives 270 along a, 530 along b and 440 along c.", "The phonon that bends the layers is hard to interpolate, and its speed wasn't corrected, so the scattering by it may be wrong.", "The remaining notes are on the crystal's structure and ground state.", "At its size, the gap in r²SCAN+rVV10 is typically 20 to 40% too narrow, by our tests, and can be under half the real one."]}, "run_times": {"this_property": ["ABINIT, PBEsol search for band valleys with its ground state (8 atoms, bands with spin–orbit coupling): 46 min on 32 vCPUs (Intel Xeon).", "ABINIT, PBEsol DFPT electron–phonon coupling with its ground state and iterative Boltzmann mobilities (8 atoms, 32-point q-mesh, k-meshes up to 18×74×64 near the band edge, bands with spin–orbit coupling): 2.3 h on 60 vCPUs (AMD EPYC)."]}}